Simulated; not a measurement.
{"formula": "Cu2MgSiTe3S", "space_group": "Cm", "property": "point defect", "of": {"defect": "Al on Mg's site"}, "method": {"name": "HSE06 supercell at one k-point, with the atoms held where r²SCAN+rVV10 left them after a search in PBEsol, and corrected for its size", "program": "VASP 6.6.1, with our DFT code for the band gap and the permittivities, and pydefect 0.10.1 for the correction"}, "notes": ["Charges from +1 to −1 were calculated, in a supercell of 48 atoms whose images lie 10.9 Å apart. There, at one mean-value k-point, away from Γ, VASP relaxed eleven defect structures with PBEsol, and then, with r²SCAN+rVV10, the best at each charge that the defect held. A relaxation stops, often at its first step in the second functional, once it is predicted to gain under 4 meV more in the first or 8 meV in the second, and that gain is counted. One that runs out of steps may have up to 50 meV left. The size correction (after Kumagai and Oba) uses a static permittivity of 9.8 to 10.7 by axis.", "Only the nearest neighbours are listed, so longer bonds may be left out.", "The remaining notes are on the crystal's structure and ground state.", "r²SCAN+rVV10 puts Cu's and Ag's filled d levels too high, so such a compound's gap is typically 0.6 to 1.1 eV too narrow, and can close."], "values": {"host_band_gap_eV": 1.72, "stable_charges": [1, 0], "transition_levels": [{"charges": "+1/0", "above_valence_band_eV": 1.45, "below_conduction_band_eV": 0.27}]}, "structure": {"cell": {"a": 8.384, "b": 8.391, "c": 6.968, "beta": 125.8}, "sites": [["Cu", "4b", 0, 0.225, 0], ["Mg", "2a", 0.4545, 0, 0.4455], ["Si", "2a", 0.0048, 0, 0.4664], ["Te", "2a", 0.6314, 0, 0.2041], ["Te", "4b", 0.1253, 0.2365, 0.7413], ["S", "2a", 0.0916, 0, 0.2256]], "relaxed_in": "r²SCAN+rVV10", "starting_structure": "a calculated one from the Open Quantum Materials Database"}, "ground_state": {"method": "r²SCAN+rVV10", "program": "our DFT code", "energy_above_hull_meV_per_atom": 87, "magnetic_order": "none"}, "notes_on_the_results": {"notes": ["VASP then ran HSE06 on three of the defect's structures and on the perfect cell, with the atoms held. Those are the states that were stable in r²SCAN or might become so, and the hybrid hasn't tested any other charge. The valence-band top is the perfect cell's highest level, moved by r²SCAN's step from its k-point to the true top, and the gap of 1.7 eV is HSE06's by our DFT code. These values leave out spin–orbit coupling, which narrows the ground state's gap by 0.08 eV.", "As the Fermi level rises through the gap, the defect's charge goes from +1 to 0. (+1/0) lies 1.45 eV above the valence-band top and 0.27 eV below the conduction-band bottom. No negative state was found to be stable in the gap (though the crossing (0/−1) lies only 0.01 eV inside the conduction band).", "Counting from the valence-band top, the study from r²SCAN+rVV10's energies, in the same gap, has (+1/0) at 1.38 eV.", "At a charge of +1, it has 1 S at 2.37 Å and 3 Te at 2.66 to 2.69 Å, where Mg had 1 S at 2.48 Å and 3 Te at 2.78 to 2.82 Å. At a charge of 0, with one unpaired electron and 48% of the atoms' spin on one Si, one Al and one Te, it has 1 S at 2.33 Å and 3 Te at 2.65 to 2.70 Å, where Mg had 1 S at 2.48 Å and 3 Te at 2.78 to 2.82 Å."], "on_the_method": {"known_error": "Twenty donors' levels were 0.13 eV from measured ones on average, but the eight deeper than 0.1 eV were 0.3 off and the worst 1.2."}}, "run_times": {"this_property": ["Our DFT code, r²SCAN single point, 2 runs (8 atoms): 10 s (60 k-points) and 24 s (200 k-points) on 4 vCPUs (AMD EPYC).", "Our DFT code, r²SCAN single point with band energies, 2 runs (8 atoms, 60 k-points): 10 s (bands at 21 k-points) and 30 s (bands at 106 k-points) on 4 vCPUs (AMD EPYC).", "Our DFT code, HSE06 single point with band energies (8 atoms, 75 k-points, bands at 5 k-points): 2.0 min on 16 vCPUs (AMD EPYC).", "Our DFT code, r²SCAN single point with band energies (8 atoms, 100 k-points, bands at 4 k-points): 13 s on 4 vCPUs (AMD EPYC).", "Our DFT code, r²SCAN DFPT Γ-point phonons, permittivity and Born charges with their ground state (8 atoms, 120 k-points, further k-points of its own for the field's response): 71 s on 16 vCPUs (AMD EPYC).", "pydefect, finite-size charge corrections, 12 runs: 2 to 4 s each on 4 vCPUs (AMD EPYC), summing to 28 s.", "Its runs, timed or not, include those on the perfect crystal, and the semilocal search for the defect's structures."]}}